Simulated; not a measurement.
{"formula": "YMgBi2", "space_group": "P4/nmm", "property": "plasma frequency and Fermi velocity", "method": {"name": "r²SCAN+rVV10", "program": "The DFT code and BoltzTraP2 26.3.1", "known_error": "In our tests on 28 metals, its plasma frequencies missed the measured ones by 13% in the median and were mostly too high, most of all in the magnets Fe and FeSn, at 1.7 and 2.6 times the measured."}, "notes": ["BoltzTraP2 interpolated the bands from 594 irreducible k-points. The sums over the Fermi surface are at 300 K, without spin–orbit coupling. The plasma frequency is Drude's, unscreened. All electrons are taken to have one mean free path λ, which isn't calculated. Correlations that make electrons heavier are left out.", "These are the figures of the magnetic order that is given, and can change much with that order.", "The remaining notes are on the crystal's structure and ground state.", "r²SCAN+rVV10 can give a metal moments that are too large, or that the real one lacks, and can choose the wrong order."], "caution": "The crystal's structure or ground state is in some doubt; see the notes after the results.", "values": {"plasma_frequency_eV": 4.03, "rms_fermi_velocity_1e5_m_per_s": 8.02, "resistivity_times_mean_free_path_1e-16_ohm_m2": 27.3, "lowest_plasma_frequency_eV": 1.98, "highest_plasma_frequency_eV": 4.73, "resistivity_times_mean_free_path_along_best_axis_1e-16_ohm_m2": 20.5, "resistivity_times_mean_free_path_along_worst_axis_1e-16_ohm_m2": 80.0, "spin_polarisation_of_current_percent": -2}, "structure": {"origin_choice": 2, "cell": {"a": 4.503, "c": 10.906}, "sites": [["Y", "2c", 0.25, 0.25, 0.2815], ["Mg", "2a", 0.75, 0.25, 0], ["Bi", "2b", 0.75, 0.25, 0.5], ["Bi", "2c", 0.25, 0.25, 0.815]], "relaxed_in": "r²SCAN+rVV10", "starting_structure": "a calculated one from the Alexandria database"}, "ground_state": {"method": "r²SCAN+rVV10", "program": "dft", "energy_above_hull_meV_per_atom": 111, "magnetic_order": "ferromagnetic", "kind_of_order_is_decided_in_this_method": false}, "notes_on_the_results": {"notes": ["The plasma frequency is 4.73 eV in the ab plane and 1.98 along c, with a root mean square of 4.03.", "The resistivity times λ is 20.5 × 10⁻¹⁶ Ω m² in the ab plane and 80.0 along c, with a harmonic mean of 27.3.", "The mean plasma frequency is 2.82 eV for the majority spin and 2.88 eV for the minority spin, which add in squares. In these sums the two spins have 0.18 and 0.09 states per eV and atom, with root-mean-square velocities of 6.81 and 10.1 × 10⁵ m/s. With one relaxation time, the current's spin polarisation is 2%, in favour of the minority spin.", "The remaining notes are on the crystal's structure and ground state.", "The magnetic order is undecided, since a rougher run with opposed spins, which are slight within the atomic spheres, ended near or below parallel spins and wasn't followed up."]}, "run_times": {"this_property": ["r²SCAN+rVV10 single point with band energies, 7 runs (8 atoms, 384 k-points, spin-polarised): from 13 s (bands at 105 k-points) to 37 s (bands at 320 k-points) on 16 vCPUs, summing to 2.7 min.", "BoltzTraP2, band interpolation and Boltzmann transport, 4 runs (8 atoms): from 8 s (8 bands, 42 irreducible k-points) to 10 s (8 bands, 594 irreducible k-points) on 4 vCPUs (AMD EPYC), summing to 35 s.", "Together these used 46 vCPU-minutes."]}}